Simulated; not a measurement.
{"formula": "KV3O6(SeO3)2", "space_group": "P6_3", "property": "elastic stiffness", "method": {"name": "r²SCAN, from the stresses under strains of about 1% with the atoms relaxed, at 0 K", "program": "dft", "known_error": "In our tests of r²SCAN on semiconductors and insulators without moments, the bulk modulus was typically 6% from the measured one (167 crystals), and the shear modulus 4%, mostly too high (57)."}, "notes": ["The constants are the independent ones, in Voigt's notation, with x along a and y in the plane of a and b.", "The first three moduli are a polycrystal's, as Hill's means of Reuss's and Voigt's bounds, and they give the sound speeds and the Debye temperature. The hydrostatic bulk modulus is a single crystal's, in the limit of zero pressure. The minimum conductivity is Cahill's estimate of what vibrations alone would carry in the same solid fully disordered, at high temperature, and isn't the crystal's.", "An elastically stable crystal can still have unstable vibrations.", "The remaining notes are on the crystal's structure and ground state.", "In a chromate or an alkali metal's vanadate, the gap in r²SCAN can be too wide, as four were by 15 to 23% in our tests."], "caution": "Some of these results are doubtful; see the notes after them.", "values": {"bulk_modulus_GPa": 32.1, "shear_modulus_GPa": 20.2, "young_modulus_GPa": 50.0, "poisson_ratio": 0.24, "elastically_stable": true, "elastic_constants_GPa": {"C11": 93.5, "C12": 44.3, "C13": 9.3, "C33": 32.1, "C44": 15.4}, "density_g_per_cm3": 3.57, "hydrostatic_bulk_modulus_GPa": 25.8, "bulk_modulus_bounds_GPa": [25.8, 38.3], "shear_modulus_bounds_GPa": [18.8, 21.5], "universal_anisotropy_index": 1.2, "bulk_over_shear_modulus": 1.59, "young_moduli_along_x_y_z_GPa": [71.7, 71.7, 30.8], "linear_compressibilities_along_x_y_z_per_TPa": [5.36, 5.36, 28.0], "longitudinal_sound_speed_km_per_s": 4.06, "transverse_sound_speed_km_per_s": 2.38, "mean_sound_speed_km_per_s": 2.63, "debye_temperature_K": 325, "minimum_lattice_thermal_conductivity_W_per_m_K": 0.84}, "structure": {"cell": {"a": 7.089, "c": 11.577}, "sites": [["K", "2b", "1/3", "2/3", -0.0445], ["V", "6c", 0.1225, 0.3336, 0.318], ["Se", "2a", 0, 0, 0.0982], ["Se", "2b", "1/3", "2/3", 0.5422], ["O", "6c", 0.0798, 0.5383, 0.2932], ["O", "6c", 0.1184, 0.8666, 0.1622], ["O", "6c", 0.1228, 0.8704, 0.8505], ["O", "6c", 0.198, 0.7825, 0.4795]], "relaxed_in": "r²SCAN", "starting_structure": "a measured one from the Crystallography Open Database"}, "ground_state": {"method": "r²SCAN", "program": "dft", "energy_above_hull_meV_per_atom": 0, "magnetic_order": "none"}, "notes_on_the_results": {"notes": ["The crystal is so anisotropic that its polycrystal's bulk modulus, and what follows from that, is only a rough guide.", "The remaining notes are on the crystal's structure and ground state.", "The crystal's relaxation moved far from the starting structure."]}, "run_times": {"this_property": ["r²SCAN relaxation in a fixed cell for the elastic constants, 5 runs (36 atoms, 48 k-points): from 12 s (1 step) to 2.0 min (7 steps) on 16 vCPUs (AMD EPYC), summing to 5.0 min."]}}